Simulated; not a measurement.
{"formula": "V5Cr6Al", "space_group": "Immm", "property": "electric field gradients and quadrupole couplings", "method": {"name": "r²SCAN", "program": "dft", "known_error": "In our tests on 74 crystals, none a known magnet or with a U, 83 quadrupole couplings lay typically 10% from the measured ones, but small ones can be far off, and in four salts with nearly degenerate d orbitals Fe's Mössbauer splittings were mostly 1.6 to 3 times too large."}, "notes": ["The gradients are for atoms at rest. Vzz is the tensor's principal value of largest size. A coupling is the size of eQVzz/h, for the isotope's tabulated quadrupole moment Q (Stone, IAEA, INDC(NDS)-0833, 2021). A site's number counts its element's sites in the structure's order.", "The gradients are those of the magnetic state, whose order, uneven filling of the orbitals or slight distortion can give a site a gradient or an asymmetry that the structure's symmetry forbids. Where it makes a site's atoms differ, the largest is given. An NQR line leaves out the hyperfine field of that order, which would split it.", "The remaining notes are on the crystal's structure and ground state.", "r²SCAN puts the magnetic metals Cr, Fe and Co too low in energy beside many of their compounds, so one that has been made can seem unstable, most of all where that element is among its competing phases.", "r²SCAN can give a metal moments that are too large, or that the real one lacks, and can choose the wrong order."], "caution": "Some of these results are doubtful; see the notes after them.", "structure": {"cell": {"a": 4.245, "b": 5.955, "c": 12.539}, "sites": [["V", "2a", 0, 0, 0], ["V", "4i", 0, 0, 0.3356], ["V", "4j", 0.5, 0, 0.1668], ["Cr", "4h", 0, 0.261, 0.5], ["Cr", "8l", 0, 0.2434, 0.1711], ["Al", "2d", 0.5, 0, 0.5]], "relaxed_in": "r²SCAN", "starting_structure": "a calculated one from the Alexandria database"}, "values": {"sites": {"V1": {"Vzz_1e21_V_per_m2": 3.72, "asymmetry": 0.15, "isotope": "51V", "quadrupole_coupling_size_MHz": 4.67, "highest_NQR_line_MHz": 0.999}, "V2": {"Vzz_1e21_V_per_m2": -1.76, "asymmetry": 0.1, "isotope": "51V", "quadrupole_coupling_size_MHz": 2.22, "highest_NQR_line_MHz": 0.475}, "V3": {"Vzz_1e21_V_per_m2": 0.32, "asymmetry": 0.31, "isotope": "51V", "quadrupole_coupling_size_MHz": 0.407, "highest_NQR_line_MHz": 0.086}, "Cr1": {"Vzz_1e21_V_per_m2": -0.71, "asymmetry": 0.13, "isotope": "53Cr", "quadrupole_coupling_size_MHz": 2.59, "highest_NQR_line_MHz": 1.3}, "Cr2": {"Vzz_1e21_V_per_m2": 0.56, "asymmetry": 0.86, "isotope": "53Cr", "quadrupole_coupling_size_MHz": 2.05, "highest_NQR_line_MHz": 1.14}, "Al": {"Vzz_1e21_V_per_m2": -0.12, "asymmetry": 1.0, "isotope": "27Al", "quadrupole_coupling_size_MHz": 0.421, "highest_NQR_line_MHz": 0.112}}}, "ground_state": {"method": "r²SCAN", "program": "dft", "energy_above_hull_meV_per_atom": 76, "magnetic_order": "ferrimagnetic"}, "notes_on_the_results": {"notes": ["By Löwdin's projections, Al's p orbital along the axis of Vzz holds 0.93 electrons, and the two across it 0.92 each on average. These counts move charge from anions to cations, so they compare only between sites with like neighbours, and to about 0.03 electron. In our tests an imbalance of under 0.2 electron followed the gradient poorly.", "At V1, V2, V3, Cr1 and Cr2, a coarser mesh of k-points may change the gradient by up to a quarter, or by 0.04 × 10²¹ V/m² where it is small.", "Where the asymmetry is near 1, Vzz's sign and axis say little."]}, "run_times": {"this_property": ["r²SCAN single point with electric field gradients, 2 runs (12 atoms, spin-polarised): 33 s (560 k-points) and 62 s (1,125 k-points) on 16 vCPUs (AMD EPYC).", "r²SCAN single point (12 atoms, 560 k-points, spin-polarised): 41 s on 16 vCPUs (AMD EPYC).", "Together these used 36 vCPU-minutes."]}}